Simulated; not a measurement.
{"formula": "CuMnO2", "space_group": "C2/m", "property": "the band gap in LAK, TASK, mTASK or HLE17, semilocal stand-ins for a hybrid", "method": {"name": "a meta-GGA made for gaps, starting from the crystal as relaxed in r²SCAN+U (U = 1.7 eV on Mn)", "program": "VASP 6.6.1", "settings": {"functional": "HLE17"}, "run_in": "HLE17", "in_general": "Each meta-GGA is self-consistent on the ground state's structure and magnetic order, without spin–orbit coupling. In our tests against measured gaps, mean errors for s–p semiconductors and wide-gap insulators were: TASK +0.1 and −0.5 eV, mTASK +0.4 and +0.5, LAK −0.2 and −2.4, HLE17 −0.3 and −1.7, and r²SCAN −0.6 and −2.5. All were low for oxides with empty d shells, and TASK averaged −0.7 in oxides and fluorides. VASP gives the levels, and our own scripts find the band edges. Any check in GPAW calls Libxc through a wrapper of our own for LAK and HLE17, and makes some of its PAW files afresh.", "caveats": ["HLE17's authors scaled its exchange and correlation empirically, partly to match semiconductors' measured band gaps, and this crystal may have been among those used."]}, "values": {"band_gap_in_HLE17_in_eV": 0.56, "excess_of_the_least_direct_gap_over_the_band_gap_in_HLE17_in_eV": 0.35}, "structure": {"cell": {"a": 5.617, "b": 2.895, "c": 5.87, "beta": 103.99}, "sites": [["Cu", "2a", 0, 0, 0], ["Mn", "2d", 0, 0.5, 0.5], ["O", "4i", 0.0937, 0, 0.3197]], "relaxed_in": "r²SCAN+U (U = 1.7 eV on Mn)", "starting_structure": "a calculated one from the Materials Project"}, "notes_on_the_results": {"notes": ["Band gap in HLE17, by VASP, on the structure and in the magnetic order that r²SCAN+U gave: 0.56 eV, indirect. The least direct gap is 0.91 eV. That is in the zone of the magnetic cell, which is twice as large as the crystal's primitive cell and folds its bands. It has no U, but was started by a run in r²SCAN with one, in the ground state's filling of the d orbitals, and kept that filling.", "Band gap in r²SCAN+U itself, by our DFT code in the ground state: 0.75 eV, indirect.", "Moments within atomic spheres in HLE17: Mn 3.50 μB (r²SCAN+U has 3.39)."]}, "run_times": {"this_calculation": ["VASP, HLE17 ground state and band-edge search, including its r²SCAN+U start (8 atoms, 216 k-points, spin-polarised): 23 min on 16 vCPUs (Intel Xeon)."]}}